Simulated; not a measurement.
{"material": "amorphous Sb₁₅Si₁₄Se₇₁", "family": "selector and phase-change alloys", "design": {"base": "Se", "second": "Sb", "second_percent": 15, "third": "Si", "third_percent": 14, "fourth": null, "fourth_percent": 0}, "nominal_atomic_percent": {"Sb": 15.0, "Se": 71.0, "Si": 14.0}, "method": "One cell of this glass, which learned potentials quenched from the melt and DFT then relaxed. One cell's values scatter about the glass's. The melts were cooled under a load, which was chosen to bring six trial glasses near their measured densities. So fast a quench leaves more disorder than a real glass has, and the composition may really crystallise or unmix. VASP then calculated the cells in r²SCAN+rVV10 at one k-point, without spin. A cell counts as relaxed if no force is over 0.15 eV/Å. A learned potential proposes how the ions follow a strain or a field, and directions in which it slides are pinned. That can leave one cell's modulus a fifth too high. The moduli are Voigt's averages, an upper bound. Neighbours are counted within 0.4 Å of the sum of their covalent radii but not across four-membered rings, and their means are over the atoms. The mean bond length averages each kind of bond's median. The formation energy is from the elements' crystals and molecules, whose runs had their own cutoff and k-meshes, with no correction. The electrons' responses are plain r²SCAN's. The spectrum is of independent electrons on a finer mesh, with the empty bands raised by HSE06's shift. Tauc's line is fitted where α is 100,000 to 400,000 per cm. The index is at 1550 nm, from that spectrum alone. The index leaves out the defects' absorption, below the Tauc gap or under 0.25 eV in r²SCAN. A nearly gapless cell's index can be a fifth from the others'.", "check_against_measurements": {"summary": "Against measurements on chalcogenide films and glasses, this method's mean error, and its root-mean-square error in a change, were: density 3% low and 4% (32 cases, and 1 with no value); Young's modulus 14% low and 20% (32 cases); index 7% high and 11% (18 cases); dielectric constant κ 4% high and 24% (8 cases, and 2 with no value); Tauc gap 22% low and 29% (27 cases). Over amorphous materials of all sorts, they were 1% high and 2% for 50 bond lengths, and 1% high and 13% for 53 coordination numbers. Between like materials the Tauc gap did no better than predicting no change. There were too few cases to judge dielectric constant κ. No formation energy or thermal conductivity was compared.", "properties": {"density": {"bar": "met", "least_change_taken_as_resolved": "10%"}, "Young's modulus": {"bar": "missed, with an error in a change of 20%, against a bar of 13% and 44% for predicting no change", "least_change_taken_as_resolved": "22%"}, "refractive index": {"bar": "missed, with an error in a change of 11%, against a bar of 3.5% and 22% for predicting no change", "least_change_taken_as_resolved": "13%"}, "mean bond length": {"bar": "missed, with an error in a change of 2.7% among films, against a bar of 2% and 22% for predicting no change", "least_change_taken_as_resolved": "4%"}, "mean coordination number": {"bar": "missed, with an error in a change of 13% (15% among films), against a bar of 10% and 69% for predicting no change", "least_change_taken_as_resolved": "17%"}}, "failed": {"Tauc gap, between like materials": "an error in a change of 29%, against a bar of 9% and 24% for predicting no change"}}, "atoms_in_the_cell": {"Sb": 14, "Se": 69, "Si": 14}, "density_g_per_cm3": 4.237, "youngs_modulus_gpa": 12.931, "mean_coordination": 2.515, "mean_bond_length_angstrom": 2.433, "formation_energy_ev_per_atom": -0.214, "bulk_modulus_gpa": 12.178, "shear_modulus_gpa": 4.887, "failures": [], "structure_from_the_learned_potential": {"cubic_cell_side_angstrom": 14.381, "positions_angstrom": {"Sb": [[4.074, 0.945, 0.905], [0.715, 10.567, 8.556], [4.513, 5.114, 13.542], [10.151, 4.181, 1.632], [4.519, 10.461, 10.33], [12.243, 3.031, 13.257], [0.187, 9.086, 3.644], [1.609, 13.384, 6.324], [5.685, 10.364, 6.874], [8.682, 2.172, 8.886], [7.654, 7.081, 0.132], [1.238, 6.75, 13.923], [2.067, 7.294, 8.502], [5.627, 5.896, 3.271]], "Se": [[0.345, 1.87, 3.85], [3.201, 7.051, 12.291], [13.878, 11.91, 11.754], [2.33, 3.667, 14.094], [12.762, 3.761, 6.108], [9.554, 13.942, 11.685], [8.267, 9.223, 13.176], [0.523, 9.258, 14.168], [2.26, 4.172, 6.973], [11.614, 2.123, 9.251], [12.509, 7.975, 4.738], [1.532, 14.202, 3.831], [13.902, 6.521, 7.962], [10.162, 6.07, 7.45], [0.735, 1.126, 7.485], [4.605, 3.813, 11.246], [6.02, 0.312, 11.719], [9.031, 13.29, 3.219], [2.017, 13.085, 0.61], [7.578, 8.673, 6.282], [11.94, 8.906, 12.118], [0.962, 4.467, 10.574], [3.447, 7.049, 1.759], [11.627, 11.521, 0.352], [2.099, 1.075, 11.35], [5.631, 13.222, 0.609], [6.381, 5.526, 7.596], [8.27, 5.665, 4.328], [4.367, 6.954, 5.436], [0.865, 5.85, 4.288], [2.724, 12.085, 9.176], [13.962, 5.673, 12.033], [12.794, 4.247, 1.062], [12.586, 12.946, 8.682], [5.484, 0.14, 9.484], [7.069, 3.784, 1.817], [10.988, 0.062, 2.529], [7.755, 0.976, 3.14], [13.362, 11.406, 4.093], [6.773, 8.683, 2.068], [4.184, 10.041, 13.923], [4.823, 8.418, 8.876], [10.022, 11.685, 11.166], [11.811, 0.325, 5.756], [7.304, 12.116, 5.474], [9.701, 3.075, 13.718], [13.349, 8.476, 1.392], [10.037, 6.731, 0.995], [12.894, 0.514, 13.966], [6.141, 2.597, 0.005], [5.561, 0.248, 3.494], [9.088, 14.069, 8.146], [10.057, 6.076, 11.5], [9.77, 10.092, 3.42], [1.136, 8.82, 10.405], [10.686, 10.709, 6.716], [6.524, 11.533, 9.074], [4.214, 13.663, 6.686], [5.837, 2.219, 8.545], [3.73, 14.349, 12.7], [7.383, 5.24, 9.721], [8.987, 8.833, 9.594], [8.788, 2.792, 6.371], [4.945, 1.205, 5.596], [4.031, 3.825, 3.689], [1.907, 9.205, 6.681], [8.966, 13.948, 13.941], [3.853, 10.687, 2.944], [13.125, 13.91, 10.778]], "Si": [[2.934, 5.241, 5.063], [11.646, 10.085, 4.743], [8.34, 5.007, 6.459], [0.222, 5.099, 6.39], [3.815, 11.831, 0.931], [13.635, 1.689, 5.837], [4.546, 9.002, 1.54], [11.816, 11.146, 12.491], [2.5, 3.281, 11.849], [9.191, 6.586, 9.426], [9.755, 8.347, 11.695], [11.277, 0.318, 8.018], [11.111, 13.758, 0.362], [8.764, 10.429, 5.466]]}}, "structure_relaxed_by_dft": {"cubic_cell_side_angstrom": 14.354, "positions_angstrom": {"Sb": [[4.029, 0.746, 0.935], [0.542, 10.273, 8.104], [4.617, 4.998, 13.027], [10.533, 4.163, 1.799], [3.649, 10.393, 10.449], [12.213, 2.998, 13.144], [0.057, 9.159, 3.525], [1.282, 13.588, 6.199], [5.469, 10.654, 6.969], [9.019, 2.099, 9.205], [7.894, 7.066, 0.264], [1.263, 6.612, 13.72], [2.244, 7.172, 8.464], [5.742, 5.784, 3.111]], "Se": [[0.229, 2.077, 3.639], [3.189, 6.948, 12.001], [14.082, 11.879, 11.755], [2.528, 3.609, 13.899], [12.659, 4.072, 5.908], [9.623, 13.911, 11.689], [8.568, 9.309, 13.543], [0.641, 9.151, 14.035], [2.258, 4.47, 6.717], [11.831, 2.275, 9.199], [12.261, 8.172, 4.669], [1.24, 14.294, 3.644], [13.973, 6.653, 7.932], [9.955, 6.051, 7.74], [0.723, 1.497, 7.282], [4.502, 3.462, 10.878], [6.059, 0.114, 11.786], [9.186, 13.086, 3.165], [2.05, 12.78, 0.599], [7.421, 8.968, 6.399], [12.022, 8.873, 11.948], [0.915, 4.154, 10.424], [3.725, 6.796, 1.376], [11.796, 11.448, 0.327], [2.036, 0.737, 11.465], [5.667, 13.066, 1.001], [6.183, 5.645, 7.696], [8.196, 5.489, 4.518], [4.481, 7.016, 5.051], [0.786, 6.071, 4.048], [2.323, 12.016, 8.846], [13.942, 5.474, 11.845], [12.987, 4.29, 0.904], [13.009, 13.045, 8.565], [5.253, 14.11, 9.552], [7.128, 3.028, 1.979], [11.13, 14.194, 2.559], [7.422, 1.215, 3.459], [13.258, 11.564, 4.061], [6.855, 8.535, 2.241], [4.548, 9.988, 13.879], [4.876, 8.667, 9.032], [10.239, 11.69, 11.119], [11.812, 0.542, 5.723], [7.191, 12.474, 5.783], [9.737, 3.087, 13.939], [13.351, 8.444, 1.24], [10.203, 6.739, 1.306], [12.945, 0.514, 13.933], [6.248, 2.133, 14.345], [5.164, 0.451, 3.693], [9.465, 14.039, 8.367], [9.845, 6.124, 11.707], [9.586, 10.555, 3.517], [1.181, 8.876, 10.236], [10.635, 10.875, 6.827], [6.047, 11.698, 9.422], [3.844, 13.951, 6.727], [6.435, 1.243, 8.236], [3.841, 14.018, 12.713], [7.047, 5.324, 9.885], [8.777, 8.889, 9.816], [8.564, 2.764, 6.718], [4.192, 1.586, 5.504], [3.858, 3.862, 3.41], [2.127, 8.963, 6.499], [9.038, 13.811, 13.954], [3.764, 10.315, 2.93], [13.302, 13.872, 10.782]], "Si": [[2.893, 5.41, 4.724], [11.571, 10.326, 4.824], [8.162, 5.001, 6.694], [0.186, 5.358, 6.19], [3.886, 11.616, 1.02], [13.561, 2.002, 5.667], [4.699, 8.815, 1.462], [12.014, 11.113, 12.432], [2.464, 2.981, 11.701], [8.901, 6.625, 9.662], [9.78, 8.431, 11.824], [11.588, 0.39, 8.025], [11.198, 13.659, 0.329], [8.607, 10.761, 5.714]]}}, "run_times": ["melt and quench on a learned NEP in LAMMPS, and an anneal on PET-MAD-S 1.6, 6 runs (97 to 103 atoms): 832 to 918 s each on 4 vCPUs (AMD EPYC).", "r²SCAN+rVV10 relaxation in VASP, 6 runs (97 to 103 atoms): 662 to 4,648 s each on 16 vCPUs (AMD EPYC, Intel Xeon).", "r²SCAN response to a field in VASP, with no result, 3 runs: 78 to 174 s each on 16 vCPUs (AMD EPYC, Intel Xeon).", "r²SCAN+rVV10 elastic constants in VASP, 6 runs (97 to 103 atoms): 807 to 1,381 s each on 16 vCPUs (AMD EPYC, Intel Xeon).", "HSE06 levels in VASP, 4 runs (97 to 103 atoms): 200 to 1,082 s each on 16 vCPUs (AMD EPYC, Intel Xeon).", "r²SCAN optical spectrum in VASP, 4 runs (97 to 103 atoms): 826 to 1,180 s each on 16 vCPUs (AMD EPYC).", "r²SCAN response to a field in VASP (103 atoms): 1,242 s on 16 vCPUs (Intel Xeon).", "r²SCAN+rVV10 force constants in VASP (103 atoms): 917 s on 16 vCPUs (AMD EPYC)."]}